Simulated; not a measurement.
{"formula": "CaY2S4", "space_group": "Pnma", "property": "phonon spectrum", "method": {"name": "harmonic phonons by finite displacements in r²SCAN", "program": "The DFT code for the forces and phonopy 4.13 for the interpolation, with our own scripts for the force constants and sums", "known_error": "In our tests of r²SCAN on insulators without moments, the highest optical frequency at Γ, without any longitudinal shift, was typically 1.3% from the measured one (91 crystals) and the entropy at 298 K 1.2% (62), with nine in ten within about 6 and 4%, but one soft polar mode was 30% too low."}, "notes": ["The force constants are from frozen waves at 12 distinct wavevectors, on a superlattice that is at least 15 Å across.", "The LO–TO splitting is from Born charges and ε∞ found by perturbation theory with r²SCAN.", "The optical frequencies at Γ are without the shift of the longitudinal modes.", "The sums over the modes are given whether or not the crystal survives to each temperature, and leave out anharmonicity and thermal expansion.", "An instability between the calculated wavevectors could be missed, as could a weak one to a uniform strain.", "The Debye temperature is that of a Debye spectrum with the same mean frequency, and can lie far from the usual one, which rests on the sound waves.", "The dispersion's lines are in the reciprocal axes of the conventional cell, and run from Γ up to the wave that doubles the primitive cell. A point with * is interpolated, which is least sure for the lowest branches, and can make a real mode imaginary. At ζ = 0 the longitudinal modes have their shift for that direction.", "Wavevectors q are in the reciprocal axes of the conventional cell.", "The remaining notes are on the crystal's structure and ground state.", "The gap in r²SCAN is typically 20 to 30% too narrow, by our tests."], "caution": "The crystal's structure or ground state is in some doubt; see the notes after the results.", "structure": {"cell": {"a": 12.997, "b": 3.898, "c": 13.133}, "sites": [["Ca", "4c", 0.1298, 0.25, 0.0819], ["Y", "4c", 0.3541, 0.25, 0.2967], ["Y", "4c", 0.3917, 0.25, 0.9168], ["S", "4c", 0.0288, 0.25, 0.8824], ["S", "4c", 0.2442, 0.25, 0.4744], ["S", "4c", 0.2821, 0.25, 0.737], ["S", "4c", 0.4672, 0.25, 0.1173]], "relaxed_in": "r²SCAN", "starting_structure": "a calculated one from the Materials Project"}, "values": {"has_imaginary_modes": false, "highest_frequency_cm-1": 353, "optical_frequencies_at_gamma_cm-1": [41, 64, 66, 70, 70, 79, 79, 80, 80, 83, 85, 92, 94, 94, 94, 107, 119, 119, 121, 128, 128, 131, 143, 143, 147, 152, 161, 164, 170, 172, 175, 178, 179, 192, 192, 194, 195, 196, 198, 199, 205, 211, 213, 214, 215, 217, 217, 217, 220, 223, 225, 225, 226, 226, 229, 230, 230, 231, 232, 233, 239, 239, 239, 246, 248, 252, 263, 267, 272, 273, 285, 293, 299, 304, 304, 313, 315, 315, 322, 330, 340], "highest_longitudinal_frequency_at_gamma_cm-1": 353, "frequencies_at_zone_boundary_cm-1": {"q = (0, 0, 1/2)": [27, 27, 40, 40, 67, 67, 69, 69, 73, 73, 83, 83, 83, 83, 86, 86, 94, 94, 119, 119, 124, 124, 129, 129, 130, 130, 139, 139, 158, 158, 164, 164, 177, 177, 190, 190, 192, 192, 196, 196, 198, 198, 201, 201, 214, 214, 217, 217, 218, 218, 220, 220, 225, 225, 226, 226, 230, 230, 231, 231, 235, 235, 239, 239, 242, 242, 249, 249, 264, 264, 267, 267, 288, 288, 296, 296, 308, 308, 319, 319, 328, 328, 333, 333], "q = (1/2, 0, 0)": [39, 39, 42, 42, 54, 54, 62, 62, 70, 70, 83, 83, 84, 84, 91, 91, 99, 99, 113, 113, 125, 125, 129, 129, 130, 130, 141, 141, 160, 160, 166, 166, 171, 171, 187, 187, 194, 194, 198, 198, 199, 199, 201, 201, 213, 213, 214, 214, 217, 217, 218, 218, 226, 226, 228, 228, 230, 230, 231, 231, 232, 232, 236, 236, 239, 239, 255, 255, 261, 261, 270, 270, 289, 289, 296, 296, 312, 312, 315, 315, 320, 320, 349, 349], "q = (1/2, 0, 1/2)": [46, 46, 48, 48, 50, 50, 51, 51, 83, 83, 84, 84, 87, 87, 99, 99, 103, 103, 104, 104, 121, 121, 123, 123, 125, 125, 129, 129, 168, 168, 175, 175, 178, 178, 180, 180, 195, 195, 196, 196, 197, 197, 200, 200, 214, 214, 217, 217, 219, 219, 219, 219, 226, 226, 228, 228, 230, 230, 231, 231, 232, 232, 235, 235, 239, 239, 250, 250, 265, 265, 268, 268, 288, 288, 295, 295, 310, 310, 310, 310, 333, 333, 337, 337], "q = (0, 1/2, 0)": [80, 80, 86, 86, 107, 107, 108, 108, 109, 109, 112, 112, 112, 112, 122, 122, 125, 125, 127, 127, 152, 152, 153, 153, 158, 158, 165, 165, 170, 170, 174, 174, 180, 180, 183, 183, 200, 200, 202, 202, 209, 209, 212, 212, 213, 213, 216, 216, 226, 226, 230, 230, 232, 232, 233, 233, 239, 239, 248, 248, 251, 251, 251, 251, 256, 256, 256, 256, 264, 264, 268, 268, 274, 274, 281, 281, 288, 288, 289, 289, 295, 295, 306, 306], "q = (1/2, 1/2, 0)": [83, 83, 83, 83, 107, 107, 107, 107, 109, 109, 109, 109, 119, 119, 119, 119, 123, 123, 123, 123, 155, 155, 155, 155, 165, 165, 165, 165, 170, 170, 170, 170, 180, 180, 180, 180, 198, 198, 198, 198, 211, 211, 211, 211, 217, 217, 217, 217, 226, 226, 226, 226, 233, 233, 233, 233, 241, 241, 241, 241, 250, 250, 250, 250, 260, 260, 260, 260, 266, 266, 266, 266, 276, 276, 276, 276, 288, 288, 288, 288, 301, 301, 301, 301], "q = (0, 1/2, 1/2)": [84, 84, 88, 88, 105, 105, 107, 107, 109, 109, 110, 110, 115, 115, 122, 122, 123, 123, 127, 127, 150, 150, 155, 155, 160, 160, 164, 164, 170, 170, 173, 173, 181, 181, 182, 182, 200, 200, 200, 200, 209, 209, 212, 212, 213, 213, 221, 221, 228, 228, 229, 229, 232, 232, 233, 233, 240, 240, 245, 245, 249, 249, 251, 251, 252, 252, 257, 257, 266, 266, 271, 271, 271, 271, 282, 282, 287, 287, 287, 287, 297, 297, 305, 305], "q = (1/2, 1/2, 1/2)": [86, 86, 86, 86, 106, 106, 106, 106, 110, 110, 110, 110, 119, 119, 119, 119, 123, 123, 123, 123, 155, 155, 155, 155, 165, 165, 165, 165, 170, 170, 170, 170, 180, 180, 180, 180, 199, 199, 199, 199, 211, 211, 211, 211, 218, 218, 218, 218, 229, 229, 229, 229, 232, 232, 232, 232, 241, 241, 241, 241, 249, 249, 249, 249, 260, 260, 260, 260, 266, 266, 266, 266, 277, 277, 277, 277, 288, 288, 288, 288, 301, 301, 301, 301]}, "dispersion_cm-1": {"(ζ, 0, 0)": {"ζ = 0": [0, 0, 0, 41, 64, 66, 70, 70, 79, 79, 80, 80, 83, 85, 93, 94, 94, 94, 107, 119, 119, 121, 128, 128, 131, 143, 143, 147, 152, 161, 164, 170, 172, 175, 178, 179, 193, 194, 195, 196, 198, 199, 205, 205, 211, 213, 214, 215, 217, 217, 217, 223, 223, 225, 225, 226, 229, 230, 230, 231, 232, 233, 239, 239, 239, 245, 247, 252, 263, 267, 272, 273, 285, 290, 299, 301, 304, 304, 315, 315, 322, 330, 340, 353], "ζ = 1/4*": [20, 22, 36, 45, 56, 61, 63, 64, 71, 79, 83, 84, 86, 86, 89, 97, 97, 104, 106, 109, 122, 122, 127, 128, 130, 135, 143, 147, 155, 161, 163, 169, 173, 174, 180, 183, 192, 194, 195, 198, 198, 199, 201, 208, 209, 213, 214, 214, 216, 217, 217, 224, 225, 225, 226, 226, 229, 230, 230, 231, 232, 233, 235, 239, 239, 243, 252, 252, 262, 263, 271, 272, 286, 292, 298, 299, 306, 308, 314, 317, 322, 324, 344, 352], "ζ = 1/2": [39, 39, 42, 42, 54, 54, 62, 62, 70, 70, 83, 83, 84, 84, 91, 91, 99, 99, 113, 113, 125, 125, 129, 129, 130, 130, 141, 141, 160, 160, 166, 166, 171, 171, 187, 187, 194, 194, 198, 198, 199, 199, 201, 201, 213, 213, 214, 214, 217, 217, 218, 218, 226, 226, 228, 228, 230, 230, 231, 231, 232, 232, 236, 236, 239, 239, 255, 255, 261, 261, 270, 270, 289, 289, 296, 296, 312, 312, 315, 315, 320, 320, 349, 349]}, "(0, ζ, 0)": {"ζ = 0": [0, 0, 0, 41, 64, 66, 70, 70, 79, 79, 80, 80, 83, 85, 93, 94, 94, 94, 107, 119, 119, 121, 128, 128, 131, 143, 143, 147, 152, 161, 164, 170, 172, 175, 178, 179, 192, 193, 194, 195, 196, 198, 205, 205, 211, 214, 215, 217, 217, 217, 220, 223, 223, 225, 225, 226, 226, 230, 230, 231, 232, 233, 239, 239, 239, 246, 248, 252, 263, 267, 272, 273, 285, 293, 299, 304, 304, 313, 315, 315, 322, 330, 340, 350], "ζ = 1/4": [54, 69, 70, 83, 83, 85, 88, 91, 94, 97, 98, 100, 102, 105, 115, 121, 121, 128, 128, 129, 136, 138, 147, 150, 152, 157, 159, 160, 166, 169, 171, 173, 175, 175, 177, 179, 182, 183, 184, 193, 198, 202, 205, 208, 208, 212, 216, 221, 224, 225, 226, 227, 229, 230, 230, 231, 235, 236, 237, 239, 239, 248, 250, 250, 253, 255, 255, 258, 261, 267, 267, 269, 280, 281, 287, 290, 291, 296, 300, 302, 306, 311, 313, 339], "ζ = 1/2": [80, 80, 86, 86, 107, 107, 108, 108, 109, 109, 112, 112, 112, 112, 122, 122, 125, 125, 127, 127, 152, 152, 153, 153, 158, 158, 165, 165, 170, 170, 174, 174, 180, 180, 183, 183, 200, 200, 202, 202, 209, 209, 212, 212, 213, 213, 216, 216, 226, 226, 230, 230, 232, 232, 233, 233, 239, 239, 248, 248, 251, 251, 251, 251, 256, 256, 256, 256, 264, 264, 268, 268, 274, 274, 281, 281, 288, 288, 289, 289, 295, 295, 306, 306]}, "(0, 0, ζ)": {"ζ = 0": [0, 0, 0, 41, 64, 66, 70, 70, 79, 79, 80, 80, 83, 85, 93, 94, 94, 94, 107, 119, 119, 121, 128, 128, 131, 143, 143, 148, 152, 161, 164, 172, 175, 178, 179, 186, 192, 194, 195, 196, 196, 198, 199, 211, 213, 214, 215, 217, 217, 217, 218, 220, 225, 225, 226, 226, 229, 230, 230, 231, 232, 233, 239, 239, 239, 246, 248, 252, 257, 263, 267, 272, 285, 293, 294, 304, 304, 313, 315, 315, 322, 330, 330, 342], "ζ = 1/4*": [14, 20, 35, 37, 58, 67, 68, 70, 77, 80, 81, 81, 84, 84, 91, 94, 94, 96, 104, 117, 122, 126, 126, 130, 131, 140, 142, 142, 157, 158, 163, 168, 177, 177, 184, 188, 192, 194, 194, 195, 196, 197, 199, 208, 213, 214, 215, 217, 217, 217, 220, 221, 224, 225, 226, 226, 229, 230, 230, 232, 232, 234, 239, 239, 239, 245, 246, 255, 257, 264, 267, 270, 285, 292, 294, 300, 305, 311, 316, 318, 326, 328, 329, 339], "ζ = 1/2": [27, 27, 40, 40, 67, 67, 69, 69, 73, 73, 83, 83, 83, 83, 86, 86, 94, 94, 119, 119, 124, 124, 129, 129, 130, 130, 139, 139, 158, 158, 164, 164, 177, 177, 190, 190, 192, 192, 196, 196, 198, 198, 201, 201, 214, 214, 217, 217, 218, 218, 220, 220, 225, 225, 226, 226, 230, 230, 231, 231, 235, 235, 239, 239, 242, 242, 249, 249, 264, 264, 267, 267, 288, 288, 296, 296, 308, 308, 319, 319, 328, 328, 333, 333]}}, "density_of_states": {"bin_width_cm-1": 20, "percent_of_modes": [0, 0, 1, 3, 7, 7, 7, 5, 9, 7, 10, 13, 9, 6, 6, 5, 2, 0]}, "mean_frequency_cm-1": 194, "mean_frequency_by_element_cm-1": {"Ca": 160, "Y": 148, "S": 226}, "debye_temperature_of_the_mean_frequency_K": 373, "widest_gap_cm-1": 0, "zero_point_energy_meV_per_atom": 36.1, "vibrational_free_energy_meV_per_atom": {"50 K": 36, "100 K": 33, "200 K": 18, "298 K": -8, "600 K": -130, "1000 K": -351}, "vibrational_entropy_J_per_K_mol_atoms": {"50 K": 2.2, "100 K": 8.6, "200 K": 20.9, "298 K": 29.7, "600 K": 46.4, "1000 K": 59.0}, "isochoric_heat_capacity_J_per_K_mol_atoms": {"50 K": 5.1, "100 K": 13.7, "200 K": 21.0, "298 K": 23.0, "600 K": 24.4, "1000 K": 24.8}, "isochoric_specific_heat_at_298_K_J_per_g_K": 0.465, "mean_on_site_force_constant_N_per_m": {"Ca": 66, "Y": 139, "S": 104}, "rms_displacement_along_one_axis_at_298_K_Å": {"Ca": 0.103, "Y": 0.087, "S": 0.09}, "rms_displacement_along_one_axis_at_0_K_Å": {"Ca": 0.054, "Y": 0.04, "S": 0.052}, "rms_displacement_by_axis_at_298_K_Å": {"Ca": {"a": 0.1, "b": 0.096, "c": 0.111}, "Y": {"a": 0.084, "b": 0.081, "c": 0.095}, "S": {"a": 0.089, "b": 0.088, "c": 0.093}}}, "ground_state": {"method": "r²SCAN", "program": "dft", "energy_above_hull_meV_per_atom": 0, "magnetic_order": "none"}, "notes_on_the_results": {"notes": ["The zone's boundary is listed only where a wave doubles the cell. The softest mode there has 54% of its kinetic energy on Y, 36% on S and 10% on Ca, and moves the atoms mostly along b.", "The spectrum has no gap wider than 6 cm⁻¹.", "The remaining notes are on the crystal's structure and ground state.", "Learned potentials relaxed some other structures of this formula and put them higher, and DFT didn't calculate them, so one may still be lower."]}, "run_times": {"this_property": ["r²SCAN single point (28 atoms, 32 k-points): 40 s on 4 vCPUs (AMD EPYC).", "r²SCAN single point, 114 runs: from 15 s (28 atoms, 32 k-points) to 56 s (56 atoms, 16 k-points) on 16 vCPUs (AMD EPYC), summing to 72 min.", "r²SCAN single point, 44 runs (112 atoms): from 57 s to 2.0 min (both of those: 8 k-points) on 16 vCPUs (AMD EPYC), summing to 54 min.", "r²SCAN DFPT permittivity and Born charges with their ground state (28 atoms, 24 k-points, further k-points of its own for the field's response): 6 s on one H100 GPU.", "phonopy, phonon spectrum and thermal properties from given force constants (28 atoms): 9 s on 4 vCPUs (Intel Xeon).", "phonopy, phonon density of states from given force constants (28 atoms): 2 s on 4 vCPUs (Intel Xeon).", "phonopy, phonon dispersion from given force constants (28 atoms): 2 s on 4 vCPUs (Intel Xeon).", "Together these used 34 vCPU-hours and 6 s of an H100."]}}